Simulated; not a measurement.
{"series": "A film of polar (Pca2₁) ZrO₂ (001), 4 cation planes thick, at the polar bulk's lattice, between two like electrodes", "what_changes": "both electrodes", "about": "These values are gathered from the members' own records, and the series may have further members that aren't given here. A pair of members is compared in the methods that have both. The methods disagree on it if two put it in opposite orders, each by more than any stated margin, and it's otherwise too close to tell if one is within that margin. Signs are counted likewise. A percentage is null where the mean size is within the margin. Agreement between methods doesn't show that they're right.", "quantities": [{"quantity": "the upward polarisation in the film's middle, as a share of the bulk's at the same strain, after relaxing from the upward state", "methods_and_checks": ["Each is a shorted, periodic stack at 0 K, relaxed in r²SCAN+rVV10 in VASP from one domain, with interfaces that the learned potential PET-MAD proposed. The other methods are single points on that structure. The electrodes are strained onto the film, by amounts and in cells that can differ between members. An alloy is one ordered arrangement. A stack with an electrode of pure Fe, Co or Ni has collinear spin, and any other has no spin, even if it's magnetic. The barriers' changes on switching also miss our mark. Eight are a mean of 0.7 eV (130%) from measured ones, which is worse than guessing no change. SrRuO₃'s screening length on BaTiO₃ is 2.1 and 3.4 times two measured ones. An electrode twice as thick moved two stacks' changes by 0.05 eV (14 and 10%). Faces of nearly the same energy can have very different barriers, and the search can miss a lower one. Between HfO₂, Hf₀.₅Zr₀.₅O₂ and ZrO₂ on one electrode, beyond the usual shift between those films, 30% of the barriers differed by over 0.25 eV (14% of their mean), and the worst by 2.5 eV, which can reverse the change on switching. So such a difference may come from the face that was found, and not from the film or electrode."], "members": [{"member": "Mo(110)", "note": "Its cell has 80 Å², with an electrode strained by up to 3%. Polarised upwards: Its middle is no longer one crystal: its layers differ, or its cells side by side do, as in domains. So no barrier or polarisation is given. The film is reconstructed at both faces, which can move a barrier by several tenths of an eV. It has doubts on its thinness."}, {"member": "Ti-ended TiN(111)", "note": "Its cell has 80 Å², with an electrode strained by up to 2%. Polarised upwards: Its middle distorted out of its phase, and lies 0.25 Å (rms) from the nearest, the tetragonal one. The film is reconstructed at both faces, which can move a barrier by several tenths of an eV. It has doubts on its thinness.", "r²SCAN+rVV10": 0.47}, {"member": "W(110)", "note": "Its cell has 80 Å², with an electrode strained by up to 3%. It has doubts on its thinness.", "r²SCAN+rVV10": 1.08}]}]}